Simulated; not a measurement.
{"material": "amorphous SiO₂/largely crystalline HfO₂ with an oxide layer of 50% Al and 50% Ge", "family": "dipole layers between amorphous silica and largely crystalline hafnia", "design": {"dopant": "Ge", "codopant": "Al", "share": 50}, "added_cations_1e14_per_cm2": {"Al": 3.63, "Ge": 3.63}, "method": "Learned potentials made this structure. NEP89 quenched the two films, and PET-MAD relaxed them, and then, with every mass set to 25 u, melted the middle of the stack at 5000 K, held it at 3200 K for 4.5 ps, cooled it to 1400 K in 9 ps and then to 100 K, and relaxed it. r²SCAN at 500 eV (PAW, Γ point, dipole correction) then relaxed it for up to 12 steps, towards 0.12 eV/Å. Atoms tagged 0 stayed where the potentials put them, and those tagged 2 moved as one body. The undoped stacks' and crystalline oxides' values were calculated beforehand in the DFT code, with the same PAW files. A threshold shift is the vacuum step of a blank, which is the same stack with a layer of HfO₂, less this stack's.", "check_against_measurements": "This method missed its check: for six elements, differences between mean shifts were 0.32 V off, where 0.25 was allowed and predicting no change gives 0.44. That supports a large change's direction, and not its size. The other quantities are unchecked. Measured with Al alone, in other stacks: +40 mV for each 10¹⁴/cm² (Suarez-Segovia et al., IEEE Electron Device Letters), and +0.12 V for 0.56 nm of its oxide (Zheng et al., IEEE Transactions on Electron Devices, 2022). No measured shift was compared for Ge.", "limits": "There is no silicon channel, gate metal or fixed charge, and the layer was put at the interface by hand. The potentials have no explicit long-range electrostatics. PET-MAD's energies favour large dipoles more than r²SCAN's do, so it probably exaggerates differences between layers. The slab's free faces can set its gap. The melt's height is fixed by an assumed volume for each oxide, which the added thickness mostly repeats.", "note": "This is one small glass. Its step scatters from glass to glass by 0.6 to 1.2 V, depending on the layer, so only the mean of many is a prediction. A state's shares are as the DFT code divides it among the atoms, and another division would give other shares.", "zero_of_the_shifts": "The blank only adds HfO₂ to HfO₂, which should shift nothing, yet its vacuum step lies 0.26 ± 0.05 V from that of the stack with no layer, for an unknown cause. So the zero of these shifts is unsure by about that much, and those from the blank were mostly more negative than the measured ones.", "threshold_shift_of_all_cells_V": {"mean": 0.237, "standard_error": 0.084, "cells": 124, "mean_from_the_stack_with_no_layer": 0.502}, "left_out_of_the_mean_because": "the gap was under 0.2 eV", "r2SCAN": {"vacuum_step_hafnia_less_silica_eV": -1.351, "slab_gap_eV": 0.026, "highest_filled_state_shares": {"Si": 0.01, "O": 0.92, "Hf": 0.02, "Ge": 0.04, "Al": 0.01}, "lowest_empty_state_shares": {"Si": 0.01, "O": 0.75, "Hf": 0.02, "Ge": 0.21, "Al": 0.0}, "threshold_shift_V": -0.731, "largest_force_left_eV_per_angstrom": 0.097, "dopants": {"Al": {"effective_coordination_number": 4.09, "oxygen_bond_angstrom": 1.78, "share_of_its_oxygens_on_Si": 0.33, "share_of_its_oxygens_on_Hf": 0.53}, "Ge": {"effective_coordination_number": 3.8, "oxygen_bond_angstrom": 1.78, "share_of_its_oxygens_on_Si": 0.31, "share_of_its_oxygens_on_Hf": 0.56}}, "Si_O_Si_bridges": 41, "oxygens_on_one_Si": 14, "O_O_bonds": 0}, "structure_from_the_learned_potentials": {"cell_angstrom": [10.5, 10.5, 29.0], "elements": "Si Si Si O O Si O Si O O O O O Si O Si O Si O O O Si O O Si O O O O O Si Si Si O Si Si O Si O O O O Si O Si O O O O O Si Si O O O Si Si O O O Si O O Si O O O O O O O O Hf O O O Hf O O O O O O O O O O O Hf Hf O O O O Hf O Hf Hf Hf Hf Hf O O O O Hf O Hf O Hf Hf O O O O Hf O O Hf O Hf Hf Hf O O Hf Hf O Hf Hf O O O O Hf O O O O O O O O O Ge O O O Al O O O O O O O Al Ge O Ge Ge Al O Al O O", "tags": "1000001001111010101000100000111111001100000110100011111111101111011010001222122122122221111112211121212112121222112111222112211122122121112212211111111111111111111111", "positions_angstrom": [[6.492, 6.923, 13.341], [4.351, 6.326, 8.94], [2.448, 8.462, 8.091], [2.838, 4.144, 6.251], [7.627, 9.33, 5.394], [5.653, 1.527, 7.841], [5.275, 0.637, 9.098], [7.677, 0.293, 6.088], [6.146, 0.677, 6.521], [3.489, 7.691, 12.576], [0.175, 0.02, 15.095], [3.913, 6.203, 10.481], [5.892, 8.427, 12.945], [7.079, 5.138, 6.194], [5.185, 2.015, 13.561], [1.261, 4.443, 6.501], [9.849, 3.772, 10.178], [0.442, 7.311, 6.442], [4.493, 9.336, 10.807], [1.574, 8.473, 6.708], [0.241, 3.421, 5.7], [9.214, 2.897, 6.016], [8.985, 2.613, 14.464], [8.537, 1.519, 5.357], [8.112, 7.9, 6.024], [5.745, 7.101, 8.782], [7.882, 7.853, 7.644], [10.353, 6.924, 7.893], [0.975, 5.84, 10.139], [10.121, 2.078, 12.25], [0.351, 7.186, 9.495], [9.15, 2.558, 11.016], [8.408, 7.579, 11.21], [1.917, 3.381, 10.465], [7.291, 6.694, 8.634], [4.309, 4.074, 6.93], [7.798, 9.061, 11.158], [3.765, 1.24, 13.767], [3.362, 9.729, 8.439], [4.557, 2.524, 7.242], [8.149, 4.062, 5.632], [8.451, 0.153, 7.506], [8.473, 1.536, 8.374], [9.924, 7.726, 10.691], [3.995, 10.441, 9.747], [7.405, 5.312, 7.785], [1.457, 8.353, 9.359], [3.285, 7.091, 8.006], [7.002, 2.208, 8.444], [9.685, 7.836, 5.589], [4.438, 8.965, 12.388], [10.29, 3.02, 13.607], [7.881, 6.516, 10.078], [5.373, 5.82, 12.638], [7.674, 2.974, 11.566], [9.317, 9.625, 15.195], [3.047, 2.498, 11.218], [9.008, 1.356, 9.897], [2.73, 2.028, 12.748], [4.376, 4.826, 8.364], [3.792, 6.179, 12.096], [6.634, 6.861, 14.916], [4.456, 3.3, 11.213], [0.813, 4.284, 9.731], [0.984, 4.418, 8.121], [3.076, 1.092, 10.369], [3.974, 10.235, 13.186], [9.368, 2.627, 7.614], [8.698, 9.347, 13.723], [7.318, 6.586, 5.459], [1.026, 5.926, 5.863], [5.529, 4.662, 6.004], [1.456, 10.031, 19.568], [3.847, 6.428, 21.82], [6.334, 1.181, 23.579], [3.847, 9.927, 21.822], [6.505, 3.102, 19.512], [6.376, 6.428, 21.623], [1.129, 6.424, 21.644], [5.187, 4.853, 19.941], [6.333, 4.679, 23.577], [3.535, 1.174, 23.64], [5.431, 1.143, 20.023], [8.774, 8.175, 23.643], [1.089, 4.674, 23.6], [6.334, 8.184, 23.573], [9.103, 2.921, 21.828], [1.007, 2.872, 14.727], [6.463, 9.691, 19.417], [4.016, 4.751, 18.02], [5.036, 8.103, 20.099], [0.312, 3.663, 17.487], [10.449, 8.307, 19.979], [6.376, 9.935, 21.619], [2.386, 6.425, 23.223], [0.699, 7.352, 13.592], [1.471, 6.374, 19.535], [9.306, 4.949, 18.188], [10.221, 1.172, 22.123], [1.757, 10.415, 16.229], [7.627, 9.926, 23.207], [5.763, 5.596, 17.467], [1.13, 9.926, 21.642], [4.959, 2.952, 18.173], [7.729, 4.82, 19.47], [2.385, 2.923, 23.223], [1.021, 5.604, 15.343], [10.218, 4.672, 22.125], [7.728, 8.065, 19.776], [7.627, 6.425, 23.21], [2.386, 9.925, 23.224], [9.103, 9.923, 21.826], [2.742, 1.249, 19.977], [0.09, 6.521, 18.106], [6.378, 2.924, 21.62], [1.247, 2.713, 19.361], [2.071, 8.529, 15.906], [6.798, 2.046, 16.058], [7.626, 2.922, 23.209], [3.534, 8.175, 23.639], [4.965, 4.677, 22.104], [5.995, 3.449, 12.5], [6.52, 6.54, 19.311], [1.131, 2.919, 21.641], [3.849, 2.926, 21.824], [9.308, 8.502, 18.252], [4.056, 1.182, 18.364], [0.442, 9.758, 17.878], [4.964, 8.179, 22.101], [4.966, 1.177, 22.103], [2.464, 8.193, 19.824], [1.09, 8.176, 23.6], [8.773, 4.672, 23.641], [6.714, 4.237, 14.181], [10.219, 8.175, 22.125], [8.072, 6.761, 17.7], [3.15, 6.629, 18.128], [8.194, 4.644, 16.375], [1.09, 1.176, 23.6], [8.776, 1.171, 23.642], [2.443, 4.491, 19.37], [9.104, 6.424, 21.831], [3.533, 4.676, 23.638], [5.621, 8.159, 17.945], [7.559, 10.16, 12.593], [7.914, 6.803, 12.564], [2.046, 1.596, 17.701], [5.808, 0.274, 17.769], [7.062, 6.081, 16.371], [8.196, 10.198, 18.651], [0.099, 1.182, 19.993], [8.267, 10.247, 16.213], [2.995, 4.075, 16.492], [9.766, 8.195, 15.97], [10.391, 4.511, 13.031], [3.207, 0.987, 15.255], [7.459, 0.914, 17.263], [1.334, 3.991, 16.035], [2.672, 5.261, 12.749], [3.908, 8.172, 18.583], [7.637, 3.296, 15.308], [0.812, 7.489, 15.306], [3.224, 9.775, 18.105], [1.083, 5.702, 13.412], [10.445, 4.594, 19.941], [7.871, 2.306, 18.428]]}, "structure_after_r2SCAN": {"cell_angstrom": [10.5, 10.5, 29.0], "elements": "Si Si Si O O Si O Si O O O O O Si O Si O Si O O O Si O O Si O O O O O Si Si Si O Si Si O Si O O O O Si O Si O O O O O Si Si O O O Si Si O O O Si O O Si O O O O O O O O Hf O O O Hf O O O O O O O O O O O Hf Hf O O O O Hf O Hf Hf Hf Hf Hf O O O O Hf O Hf O Hf Hf O O O O Hf O O Hf O Hf Hf Hf O O Hf Hf O Hf Hf O O O O Hf O O O O O O O O O Ge O O O Al O O O O O O O Al Ge O Ge Ge Al O Al O O", "tags": "1000001001111010101000100000111111001100000110100011111111101111011010001222122122122221111112211121212112121222112111222112211122122121112212211111111111111111111111", "positions_angstrom": [[6.423, 7.042, 13.234], [4.351, 6.326, 8.94], [2.448, 8.462, 8.091], [2.838, 4.144, 6.251], [7.627, 9.33, 5.394], [5.653, 1.527, 7.841], [5.254, 0.675, 9.121], [7.677, 0.293, 6.088], [6.146, 0.677, 6.521], [3.429, 7.834, 12.61], [0.112, 0.339, 14.828], [3.823, 6.31, 10.458], [5.875, 8.613, 12.821], [7.079, 5.138, 6.194], [5.243, 2.108, 13.488], [1.261, 4.443, 6.501], [9.77, 3.81, 10.117], [0.442, 7.311, 6.442], [4.383, 9.52, 10.866], [1.574, 8.473, 6.708], [0.241, 3.421, 5.7], [9.214, 2.897, 6.016], [9.008, 2.892, 14.478], [8.537, 1.519, 5.357], [8.112, 7.9, 6.024], [5.745, 7.101, 8.782], [7.882, 7.853, 7.644], [10.353, 6.924, 7.893], [0.871, 5.885, 10.165], [10.086, 2.208, 12.237], [0.327, 7.236, 9.468], [9.129, 2.586, 10.964], [8.378, 7.622, 11.112], [1.826, 3.466, 10.519], [7.291, 6.694, 8.634], [4.309, 4.074, 6.93], [7.66, 9.065, 10.905], [3.796, 1.399, 13.778], [3.362, 9.729, 8.439], [4.557, 2.524, 7.242], [8.149, 4.062, 5.632], [8.451, 0.153, 7.506], [8.473, 1.536, 8.374], [9.878, 7.854, 10.621], [3.921, 10.537, 9.708], [7.405, 5.312, 7.785], [1.463, 8.367, 9.364], [3.285, 7.091, 8.006], [7.002, 2.208, 8.444], [9.685, 7.836, 5.589], [4.333, 9.127, 12.416], [10.259, 3.234, 13.511], [7.891, 6.472, 10.075], [5.297, 6.006, 12.534], [7.625, 2.939, 11.495], [9.214, 10.02, 14.924], [2.997, 2.578, 11.168], [9.014, 1.343, 9.901], [2.757, 2.095, 12.714], [4.376, 4.826, 8.364], [3.704, 6.333, 12.059], [6.5, 7.118, 14.8], [4.402, 3.392, 11.14], [0.743, 4.335, 9.714], [0.984, 4.418, 8.121], [2.99, 1.208, 10.272], [3.944, 10.333, 13.344], [9.368, 2.627, 7.614], [8.633, 9.642, 13.422], [7.318, 6.586, 5.459], [1.026, 5.926, 5.863], [5.529, 4.662, 6.004], [1.407, 10.429, 19.356], [3.791, 6.812, 21.59], [6.278, 1.565, 23.349], [3.791, 10.311, 21.592], [6.417, 3.464, 19.299], [6.32, 6.812, 21.393], [1.073, 6.808, 21.414], [5.12, 5.222, 19.72], [6.277, 5.063, 23.347], [3.478, 1.558, 23.41], [5.343, 1.495, 19.73], [8.718, 8.56, 23.413], [1.032, 5.058, 23.37], [6.278, 8.568, 23.343], [9.047, 3.305, 21.598], [1.028, 3.152, 14.573], [6.399, 10.069, 19.159], [3.94, 5.138, 17.832], [4.996, 8.502, 19.858], [0.234, 4.011, 17.293], [10.421, 8.658, 19.762], [6.32, 10.319, 21.389], [2.329, 6.809, 22.993], [0.5, 7.587, 13.384], [1.436, 6.798, 19.331], [9.263, 5.324, 18.008], [10.165, 1.556, 21.893], [1.636, 10.674, 16.052], [7.57, 10.31, 22.977], [5.707, 5.969, 17.328], [1.074, 10.31, 21.412], [4.888, 3.346, 17.944], [7.663, 5.162, 19.251], [2.329, 3.307, 22.993], [0.872, 5.909, 15.166], [10.162, 5.056, 21.895], [7.684, 8.477, 19.576], [7.57, 6.809, 22.98], [2.329, 10.309, 22.994], [9.047, 10.308, 21.596], [2.69, 1.657, 19.654], [0.054, 6.9, 17.871], [6.322, 3.308, 21.39], [1.156, 3.137, 19.181], [1.907, 8.799, 15.66], [6.67, 2.551, 15.938], [7.57, 3.306, 22.979], [3.478, 8.559, 23.409], [4.909, 5.061, 21.874], [5.97, 3.528, 12.353], [6.47, 6.901, 19.163], [1.075, 3.303, 21.411], [3.793, 3.31, 21.594], [9.26, 8.796, 18.105], [4.014, 1.568, 17.992], [0.382, 10.093, 17.656], [4.908, 8.563, 21.871], [4.91, 1.561, 21.873], [2.434, 8.595, 19.606], [1.034, 8.56, 23.37], [8.716, 5.056, 23.411], [6.748, 4.517, 13.892], [10.163, 8.559, 21.895], [8.03, 7.114, 17.549], [3.102, 7.024, 17.903], [8.139, 5.035, 16.183], [1.034, 1.561, 23.37], [8.72, 1.556, 23.412], [2.371, 4.901, 19.151], [9.048, 6.808, 21.601], [3.476, 5.06, 23.408], [5.581, 8.551, 17.706], [7.316, 10.073, 12.325], [7.878, 6.984, 12.525], [1.915, 1.936, 17.518], [5.733, 0.633, 17.473], [6.999, 6.449, 16.267], [8.106, 10.489, 18.195], [0.047, 1.555, 19.754], [8.085, 10.812, 15.695], [2.926, 4.416, 16.303], [9.583, 8.595, 15.73], [10.274, 4.713, 12.892], [3.263, 1.287, 15.304], [7.372, 1.266, 16.985], [1.271, 4.313, 15.861], [2.564, 5.449, 12.715], [3.87, 8.56, 18.355], [7.634, 3.693, 15.126], [0.614, 7.774, 15.114], [3.15, 10.138, 17.842], [0.947, 5.926, 13.25], [10.381, 4.964, 19.712], [7.777, 2.611, 18.202]]}, "run_times": ["melt and quench of 2 cells with the learned potential PET-MAD, 64 runs (166 atoms): 2,075 to 5,449 s each on 4 vCPUs (AMD EPYC, Intel Xeon).", "r²SCAN relaxation, 128 runs (166 atoms): 101 to 726 s each on 16 vCPUs (AMD EPYC, Intel Xeon).", "HSE06 single point, 4 runs (166 atoms): 355 to 490 s each on 16 vCPUs (AMD EPYC)."]}